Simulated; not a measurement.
{"property": "core-level binding energies and their shifts (XPS)", "surface": "bare hexagonal La₂O₃(0001)", "species": "Hacac (acetylacetone (enol)), adsorbed whole. 2 of its O are each bonded to 1 La of the surface; 1 of its C is bonded to 1 O of the surface; 1 of its C is bonded to 1 La of the surface.", "structure_from": "r²SCAN+rVV10 in our DFT code relaxed it, after a search with a learned potential. It's the lowest structure found in which the adsorbate stays whole, but the search also met a lower product of a reaction. In that functional it lies at -1.47 eV from the clean slab and the free adsorbate.", "series": ["Core levels after adsorption of Hacac on bare oxides, changing the oxide", "Core levels after adsorption of Hacac on hexagonal La₂O₃(0001), changing how the surface is ended"], "slab": "The slab was cut from the bulk crystal, with 2 layers of five planes, of which the lowest is held. Its back is bare and relaxed. Here its cell has 56 O, 36 La, 5 C and 8 H in all, on 1.20 nm², which makes 0.83 of the added species per nm².", "definition": "A binding energy is the energy that takes one electron out of that atom's core shell, with the other electrons relaxed and the nuclei held, as in the main line of an X-ray photoelectron spectrum (XPS). It counts from the clean face's vacuum level, with the substrate's own lines held where they are on the clean face, as spectra are aligned in practice. A measured spectrum counts from the sample's Fermi level, and so lies several eV lower, so it's the distances between the lines here, the substrate's included, that compare with one. A shift is this line less the other, so that a positive one is a higher binding energy. Its initial-state part is the change in the depth of the shell's Kohn–Sham level without a hole, and its final-state part is the rest, which is negative where the hole is better screened. Satellites, multiplets and vibrations are left out.", "method": "Plane-wave PAW DFT in VASP 6.6.1, in r²SCAN, HSE06 and PBEsol, all on that one structure, with a cutoff of 450 eV, real-space projectors, Gaussian smearing of 0.05 eV, the Γ point, and the Coulomb kernel cut off across the vacuum. The PAW files are O, La, C and H. Each energy is the difference of two self-consistent total energies, with and without the hole (ΔSCF). The hole is spherical and has no spin, and the rest of the core is frozen. The runs have no spin. The electron leaves the slab. Our own classical correction turns the thin slab, with a hole in every cell, into a thick solid with one hole. It treats the hole as a charge in a layered dielectric (after Komsa and Pasquarello, Phys. Rev. Lett. 110, 095505, 2013), whose permittivity is the slab's own answer to a field in r²SCAN. With a hole the bands' fillings are held, with few or no empty bands, so VASP's warnings of too few bands and of their order are expected. The energy is minimised until a step gains under 3 meV, or for at most 16 steps (twice, if those still gain over 30), in PBEsol from the ground state's orbitals, and then in each other functional from the last one's. That aims at the state which grows out of the ground state, though where the hole pulls an empty level down, electrons can drift into it. Charges are Bader's, from critic2, and count the hole's own. They're only a rough guide to a shift, since a hole makes its atom's basin swell, and the border between two atoms of one element moves easily. So a species' gain of Bader electrons overstates what the hole draws from the slab, most of all where its atom is bonded to the surface. A bond here is a distance within about 0.4 Å of the sum of two covalent radii.", "scale": "The calculation gives only differences, so each functional is made to match one measured line of each element, which no shift depends on: O 1s at 539.9 eV in H2O gas (as given by Ozaki et al., 2016); C 1s at 290.84 eV in CH4 gas (as given by Wang and Chong, 2025).", "known_errors": "Our lab check was on OH, water and small molecules on oxides, half of them on TiO₂. r²SCAN missed 14 measured shifts between two lines of one element in one sample by 0.30 eV on average, or 11% of their mean size (HSE06 by 0.31 eV and PBEsol by 0.29 eV), and by 1.1 at most, and had the right sign in 14 of the 14 of 0.2 eV or more. It missed 4 distances between lines of unlike elements by 0.34 eV on average, or 0.16% (HSE06 by 0.26 eV and PBEsol by 0.53 eV), and by 0.5 at most. That met our own marks. It had no case like this one, with such a species on this sort of substrate, so these values' errors may be larger. On the molecules by which we chose the PAW files, r²SCAN's shifts differed on average from those of all-electron PySCF, whose whole core relaxes, by 0.03 eV for O (2%; 8 molecules; 0.05 eV in the final-state part alone) and 0.05 eV for C (1%; 10 molecules; 0.03 eV in the final-state part alone). In tests on a few insulators and semiconductors, a line moved by 0.03 eV on average and 0.16 at most with the holes twice as far apart, at the same coverage (21 holes, in PBEsol); by 0.03 eV on average and 0.10 at most with a thicker slab (9 holes, in PBEsol); by 0.01 eV on average and 0.08 at most with a finer k-mesh (15 holes, in PBEsol); by 0.03 eV on average and 0.13 at most with a cutoff of 600 eV and exact projectors (9 holes, in r²SCAN). Between our thin slabs of one compound, the distance of the substrate's own lines from each other varies by up to about 0.4 eV (0.7 in SrTiO₃). No shift of a surface species from a free molecule was checked against measurements, and such a one also has the error of the face's vacuum level. The lines are for this coverage, and include the field of the species in the other cells. In three PBEsol tests outside metals, a quarter of the coverage moved a line by 0.14 to 0.37 eV, or 14 to 27% of the species' change to the vacuum level. A line also depends on its structure: bonds 0.02 Å shorter moved one molecule's Hf 4f by 0.22 eV.", "not_calculated": "La's line, which charge transfer splits in two.", "substrate": {"about": "Its own lines are of a hole on one atom near the clean slab's middle, which is only 5 Å under its outermost atoms, moved by their initial-state shifts to the mean of that element's atoms there.", "doubt": "The energy of the hole in O was slow to settle, so such a line, and the shifts from it, are less sure.", "binding_energy_eV": {"O 1s": {"r²SCAN": 533.14, "HSE06": 533.09, "PBEsol": 533.43}}, "electronic_permittivity_in_the_slab's_middle_in_r²SCAN": 4.4, "change_of_the_vacuum_level_from_the_clean_face's_in_r²SCAN_eV": 0.12}, "lines": [{"line": "O 1s", "atom": "O1", "which_is": "O in Hacac, bonded to C, and to La of the surface", "atoms_like_it_with_itself": 1, "bond_lengths_ang": {"C": [1.31], "surface La": [2.48]}, "hydrogen_bonds": ["accepted from O, 1.62 Å from the H"], "height_over_the_clean_face's_outermost_heavy_atom_ang": 1.7, "doubt": "Its energy was slow to settle, as La₂O₃'s is without a hole too, and so is a little less sure.", "binding_energy_eV": {"r²SCAN": 535.39, "HSE06": 535.34, "PBEsol": 535.5}, "shifts": [{"from": "the substrate's own line", "eV": {"r²SCAN": 2.25, "HSE06": 2.25, "PBEsol": 2.08}, "initial-state_part_in_r²SCAN_eV": 1.11, "final-state_part_in_r²SCAN_eV": 1.14}, {"from": "free Hacac's O bonded to C", "eV": {"r²SCAN": -1.82, "HSE06": -1.85, "PBEsol": -1.83}, "initial-state_part_in_r²SCAN_eV": -0.54, "final-state_part_in_r²SCAN_eV": -1.28}], "in_r²SCAN": {"bader_charge_without_and_with_the_hole_e": [-1.27, -0.75], "species'_gain_of_bader_electrons_with_the_hole": 0.21, "correction_for_the_hole's_images_already_included_eV": 3.1}}, {"line": "C 1s", "atom": "C2", "which_is": "C in Hacac, bonded to O and 2 C, and to O of the surface", "atoms_like_it_with_itself": 1, "bond_lengths_ang": {"O": [1.43], "C": [1.51, 1.52], "surface O": [1.43]}, "height_over_the_clean_face's_outermost_heavy_atom_ang": 1.7, "doubt": "Its energy was slow to settle, as La₂O₃'s is without a hole too, and so is a little less sure.", "binding_energy_eV": {"r²SCAN": 292.28, "HSE06": 292.44, "PBEsol": 292.29}, "shifts": [{"from": "free Hacac's C bonded to O and 2 C (the one at 292.87 eV in r²SCAN, 1.31, 1.38 and 1.49 Å from its heavy neighbours)", "eV": {"r²SCAN": -0.59, "HSE06": -0.57, "PBEsol": -0.57}, "initial-state_part_in_r²SCAN_eV": 0.46, "final-state_part_in_r²SCAN_eV": -1.05}], "in_r²SCAN": {"bader_charge_without_and_with_the_hole_e": [1.01, -0.11], "species'_gain_of_bader_electrons_with_the_hole": 0.61, "correction_for_the_hole's_images_already_included_eV": 3.12}}, {"line": "O 1s", "atom": "O3", "which_is": "O in Hacac, bonded to H and C, and to La of the surface", "atoms_like_it_with_itself": 1, "bond_lengths_ang": {"H": [1.0], "C": [1.43], "surface La": [2.59]}, "hydrogen_bonds": ["donated to O, 1.62 Å from the H"], "height_over_the_clean_face's_outermost_heavy_atom_ang": 1.8, "doubt": "Its energy was slow to settle, as La₂O₃'s is without a hole too, and so is a little less sure.", "binding_energy_eV": {"r²SCAN": 536.68, "HSE06": 536.72, "PBEsol": 536.73}, "shifts": [{"from": "the substrate's own line", "eV": {"r²SCAN": 3.54, "HSE06": 3.63, "PBEsol": 3.3}, "initial-state_part_in_r²SCAN_eV": 1.9, "final-state_part_in_r²SCAN_eV": 1.64}, {"from": "free Hacac's O bonded to H and C", "eV": {"r²SCAN": -2.01, "HSE06": -1.95, "PBEsol": -1.99}, "initial-state_part_in_r²SCAN_eV": -0.81, "final-state_part_in_r²SCAN_eV": -1.2}], "in_r²SCAN": {"bader_charge_without_and_with_the_hole_e": [-1.25, -0.76], "species'_gain_of_bader_electrons_with_the_hole": 0.24, "correction_for_the_hole's_images_already_included_eV": 3.1}}, {"line": "C 1s", "atom": "C4", "which_is": "C in Hacac, bonded to H and 2 C, and to La of the surface", "atoms_like_it_with_itself": 1, "bond_lengths_ang": {"H": [1.09], "C": [1.37, 1.51], "surface La": [2.87]}, "height_over_the_clean_face's_outermost_heavy_atom_ang": 2.1, "doubt": "Its energy was slow to settle, as La₂O₃'s is without a hole too, and so is a little less sure.", "binding_energy_eV": {"r²SCAN": 288.22, "HSE06": 288.29, "PBEsol": 288.36}, "shifts": [{"from": "free Hacac's C bonded to H and 2 C", "eV": {"r²SCAN": -1.92, "HSE06": -1.87, "PBEsol": -1.88}, "initial-state_part_in_r²SCAN_eV": -0.49, "final-state_part_in_r²SCAN_eV": -1.43}], "in_r²SCAN": {"bader_charge_without_and_with_the_hole_e": [-0.07, -1.25], "species'_gain_of_bader_electrons_with_the_hole": 0.22, "correction_for_the_hole's_images_already_included_eV": 3.15}}, {"line": "C 1s", "atom": "C5", "which_is": "C in Hacac, bonded to O and 2 C", "atoms_like_it_with_itself": 1, "bond_lengths_ang": {"O": [1.31], "C": [1.37, 1.51]}, "height_over_the_clean_face's_outermost_heavy_atom_ang": 2.1, "doubt": "Its energy was slow to settle, as La₂O₃'s is without a hole too, and so is a little less sure.", "binding_energy_eV": {"r²SCAN": 290.88, "HSE06": 291.06, "PBEsol": 290.89}, "shifts": [{"from": "free Hacac's C bonded to O and 2 C (the one at 292.87 eV in r²SCAN, 1.25, 1.43 and 1.50 Å from its heavy neighbours)", "eV": {"r²SCAN": -1.98, "HSE06": -2.02, "PBEsol": -1.95}, "initial-state_part_in_r²SCAN_eV": -0.6, "final-state_part_in_r²SCAN_eV": -1.38}], "in_r²SCAN": {"bader_charge_without_and_with_the_hole_e": [0.6, -0.49], "species'_gain_of_bader_electrons_with_the_hole": 0.22, "correction_for_the_hole's_images_already_included_eV": 3.15}}, {"line": "C 1s", "atom": "C6", "which_is": "C in Hacac, bonded to 3 H and C", "atoms_like_it_with_itself": 2, "bond_lengths_ang": {"H": [1.09, 1.09, 1.09], "C": [1.52]}, "height_over_the_clean_face's_outermost_heavy_atom_ang": 2.7, "doubt": "Its energy was slow to settle, as La₂O₃'s is without a hole too, and so is a little less sure.", "binding_energy_eV": {"r²SCAN": 289.46, "HSE06": 289.51, "PBEsol": 289.44}, "shifts": [{"from": "free Hacac's C bonded to 3 H and C (the one at 291.21 eV in r²SCAN, 1.49 Å from its heavy neighbour)", "eV": {"HSE06": -1.73}, "initial-state_part_in_r²SCAN_eV": -0.56, "final-state_part_in_r²SCAN_eV": -1.19}], "in_r²SCAN": {"bader_charge_without_and_with_the_hole_e": [-0.03, -1.1], "species'_gain_of_bader_electrons_with_the_hole": 0.18, "range_of_the_like_atoms'_initial-state_shifts_from_this_one_eV": [0.0, 0.25], "correction_for_the_hole's_images_already_included_eV": 3.27}}, {"line": "O 1s", "atom": "O7", "which_is": "surface O bonded to 3 La, and to C of the species", "atoms_like_it_with_itself": 1, "bond_lengths_ang": {"La": [2.51, 2.53, 2.6], "species C": [1.43]}, "height_over_the_clean_face's_outermost_heavy_atom_ang": 0.4, "doubt": "Its energy was slow to settle, as La₂O₃'s is without a hole too, and so is a little less sure.", "binding_energy_eV": {"r²SCAN": 535.17, "HSE06": 535.21, "PBEsol": 535.33}, "shifts": [{"from": "the substrate's own line", "eV": {"r²SCAN": 2.03, "HSE06": 2.12, "PBEsol": 1.91}, "initial-state_part_in_r²SCAN_eV": 1.27, "final-state_part_in_r²SCAN_eV": 0.76}], "in_r²SCAN": {"bader_charge_without_and_with_the_hole_e": [-1.28, -0.77], "correction_for_the_hole's_images_already_included_eV": 2.97}}, {"line": "O 1s", "atom": "O8", "which_is": "surface O bonded to 4 La", "atoms_like_it_with_itself": 1, "bond_lengths_ang": {"La": [2.31, 2.33, 2.36, 2.83]}, "height_over_the_clean_face's_outermost_heavy_atom_ang": -0.7, "doubt": "Its energy was slow to settle, as La₂O₃'s is without a hole too, and so is a little less sure.", "binding_energy_eV": {"r²SCAN": 533.03, "HSE06": 532.99, "PBEsol": 533.32}, "shifts": [{"from": "the substrate's own line", "eV": {"r²SCAN": -0.11, "HSE06": -0.1, "PBEsol": -0.11}, "initial-state_part_in_r²SCAN_eV": -0.22, "final-state_part_in_r²SCAN_eV": 0.11}], "in_r²SCAN": {"bader_charge_without_and_with_the_hole_e": [-1.35, -0.84], "correction_for_the_hole's_images_already_included_eV": 2.8}}], "agreement_of_the_functionals": {"shifts_whose_sign_they_agree_on": 9, "shifts_whose_sign_they_disagree_on": 0, "other_shifts_within_0.1_eV_of_zero_in_one_or_more": 1, "their_mean_span": "0.10 eV, or 5% of the shifts' mean size"}, "clean_face's_top_atoms'_binding_energies_in_r²SCAN_eV": ["O bonded to 3 La, 0.0 Å deep: 533.11", "O bonded to 6 La, 2.1 Å deep: 532.89"], "structure": {"about": "In Å, with z along the outward normal. The atoms with lines are numbered, and the rest of the species and the slab's nearest atoms follow.", "cell_ang": [[11.786, 0.0, 0.0], [-5.893, 10.207, 0.0], [0.0, 0.0, 24.0]], "atoms": ["O1 0.00 0.00 0.00", "C2 0.26 2.93 0.00", "O3 1.44 2.12 0.11", "C4 -0.98 2.12 0.33", "C5 -1.01 0.75 0.36", "C6 0.42 4.11 0.94", "O7 0.22 3.43 -1.34", "O8 -1.74 -0.02 -2.40", "C -2.23 0.02 0.85", "H -2.07 -0.30 1.89", "H -2.37 -0.90 0.28", "H -3.13 0.63 0.82", "H -1.83 2.67 0.72", "H 1.33 4.66 0.68", "H -0.44 4.78 0.86", "H 0.50 3.78 1.98", "H 1.12 1.17 0.12", "La -3.73 -1.19 -2.40", "La -1.77 2.30 -2.42", "La 0.34 -1.12 -2.19", "La 0.29 5.74 -2.32", "La 2.33 2.26 -2.32", "O 2.36 -0.02 -1.87", "La -1.68 0.01 -5.24", "O -3.83 1.30 -3.88", "O -1.72 -2.54 -3.87", "O 0.44 1.37 -3.80", "O -3.65 3.43 -1.72", "O -1.56 4.50 -3.74", "O 2.11 4.55 -3.75", "O -3.66 -3.38 -1.62", "O -1.66 6.81 -1.66", "O -5.59 -0.01 -1.71"]}, "run_times": ["the ground state of a slab in VASP, in PBEsol and then r²SCAN and then HSE06, with its answer to a field (105 atoms): 3,445 s on 16 vCPUs (AMD EPYC).", "a core hole of a slab in VASP, in PBEsol and then r²SCAN and then HSE06, 8 runs (105 atoms): 1,621 to 2,405 s each on 16 vCPUs (AMD EPYC, Intel Xeon)."]}